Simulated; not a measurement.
{"formula": "SrCa2PbBr8", "space_group": "P2/m", "property": "orbital make-up of the electronic states", "method": {"name": "r²SCAN+rVV10, with Löwdin's projections of the states", "program": "our DFT code", "known_error": "In our tests on 61 crystals, our DFT code and VASP agreed within 0.05 eV on a centre and 1 point on a share nine times in ten, but another choice of orbitals often changes a share by 10 to 60% of itself, and typically moves a centre by 0.1 eV, or by 0.3 for an early metal's d and 0.7 for a metal's p."}, "notes": ["Our DFT code projects the states on free atoms' orbitals, made orthogonal by Löwdin's method, and our own script averages over energy, so counts and shares are approximate.", "A shell's centre is the mean energy of the middle 80% of its filled states, over all its element's atoms, and its marks are the means around their 10% and 90% points. Its count includes its share of the bonds, so a formally empty shell has one too.", "Energies are from the valence-band top, and states are counted down to −17 eV. A shell may have gaps between its marks, so its centre is a mean and needn't be a level. Weight in a distant band can pull a mark far out, and the centre too.", "The shares of the highest filled and the lowest empty state are means over any states that are degenerate with them. Those within 0.3 eV can differ, since a flatter band nearby can outweigh that state.", "The rest of the states lies in shells that aren't named, such as most elements' outer s, or in no orbital, as between the atoms. Most metals' empty p shells aren't projected on, so their neighbours' counts and shares take in part of that weight.", "The empty d shells of Sr and Ca are projected on for the shares, and not for the counts.", "The d shells of Sr and Ca are wide enough to take in part of the neighbours' states, so their weight in the filled states can be too high.", "These states are calculated without spin–orbit coupling, which would split Br 4p and Pb 6p.", "The remaining notes are on the crystal's structure and ground state.", "Without spin–orbit coupling, the gap in r²SCAN+rVV10 of a halide of Tl or Pb is typically about 10% too narrow.", "With spin–orbit coupling a gap in r²SCAN+rVV10 is usually too narrow, so it needn't be nearer the real one than the gap without."], "structure": {"cell": {"a": 6.648, "b": 8.827, "c": 7.019, "beta": 89.93}, "sites": [["Sr", "1a", 0, 0, 0], ["Ca", "2l", 0.5, 0.2506, 0.5], ["Pb", "1b", 0, 0.5, 0], ["Br", "2m", 0.2618, 0, 0.3551], ["Br", "2n", 0.2593, 0.5, 0.3555], ["Br", "4o", 0.2587, 0.2507, 0.8418]], "relaxed_in": "r²SCAN+rVV10", "starting_structure": "a calculated one from the Alexandria database"}, "values": {"filled_shells": {"Pb 6s": {"electrons_per_atom": 2.0, "centre_eV": -6.28, "lower_mark_eV": -7.6, "upper_mark_eV": -0.4}, "Pb 6p": {"electrons_per_atom": 1.3, "centre_eV": null, "lower_mark_eV": null, "upper_mark_eV": -1.8}, "Br 4p": {"electrons_per_atom": 5.7, "centre_eV": -1.58, "lower_mark_eV": -2.6, "upper_mark_eV": -0.7}}, "shares_within_0.3_eV_of_the_valence_band_top_percent": {"Br 4p": 81, "Pb 6s": 15, "Sr 4d": 1, "Ca 3d": 1, "the rest": 1}, "shares_within_0.3_eV_of_the_conduction_band_bottom_percent": {"Pb 6p": 61, "Ca 3d": 13, "Br 4p": 11, "the rest": 14}, "shares_of_the_highest_filled_state_percent": {"Br 4p": 83, "Pb 6s": 15, "Ca 3d": 1, "the rest": 1}, "shares_of_the_lowest_empty_state_percent": {"Pb 6p": 64, "Ca 3d": 14, "Br 4p": 10, "the rest": 11}}, "ground_state": {"method": "r²SCAN+rVV10", "program": "our DFT code", "energy_above_hull_meV_per_atom": 32, "magnetic_order": "none"}, "notes_on_the_results": {"notes": ["Part of Pb 6p lies far down, among the s bands, which pull its lower mark down to −13.7 eV, and can pull its centre too, which comes out at −3.86 eV, so neither is given as a value."]}, "run_times": {"this_property": ["Our DFT code, r²SCAN+rVV10 single point with density of states, 2 runs (12 atoms, 48 k-points, 504-point k-mesh for the density of states): 16 to 51 s each on 16 vCPUs.", "Of these, the runs added for the analysis of the shells (methods run: r²SCAN+rVV10) used 4.3 vCPU-minutes.", "Of these, the runs added for the analysis of the band edges (methods run: r²SCAN+rVV10) used 14 vCPU-minutes.", "A calculation may also rest on runs that weren't added for it."]}}